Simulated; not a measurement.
{"property": "binding energies and charge levels of a defect pair", "host": "β-Ga₂O₃", "formula": "Ga2O3", "space_group": "C2/m", "defect": "In on a site of Ga next to Li on a site of Ga", "symbol": "In_Ga–Li_Ga", "method": "The defects' values and the gaps are calculated by DFT, and not measured. The main ones are the hybrid HSE06's, with PBE0's and r²SCAN's beside them where those were obtained. The program is the DFT code (and for some runs version 0.2.0), a plane-wave PAW code, at 420 eV, with one mean-value k-point in each supercell. In every functional the cell is held at r²SCAN's lattice, and the host's sites and the distances between them are r²SCAN's. At each charge r²SCAN relaxed many starts in the small cell (sites, bonds made or broken, spins and random moves), and the best of those in the main cell. HSE06 then relaxed the best few at the charges that might be stable, with further starts where a carrier might settle on one atom. PBE0, whose gap is wider, relaxed HSE06's lowest states again. Charged cells have Kumagai and Oba's correction (Phys. Rev. B 89, 195205), by our own code, with the static permittivity. Band edges are the perfect crystal's in the same functional, a hybrid's from a coarse mesh plus r²SCAN's change to a fine one, and they aren't shifted to the measured gap. As a check of the size, r²SCAN's lowest structures were relaxed again in the large cell. There is no spin–orbit coupling, dispersion term or vibrational energy. Each run's spin is collinear and fixed. Open shells with no net spin were tried only on dangling bonds in a covalent crystal, or where some moments had turned over by themselves. Holes on separate anions were mostly tried only with parallel spins, so their net spin is undecided.", "known_error": "Against 60 measured levels of pairs, most of them in Si and none a deep one in an oxide, this method's HSE06 missed by 0.09 eV on average and by at most 0.42, so close levels or spins may be in the wrong order, and 14 of the 60 came out metastable or at or beyond a band's edge. Against 18 measured binding energies HSE06 missed by 0.21 eV on average and by at most 0.74, nearly always binding too strongly. Other functionals' values weren't checked against measurements. Levels in wide-gap oxides and nitrides are probably less sure, since they move with the share of exact exchange. The large cell moved about 95% of r²SCAN's levels and bindings by 0.09 eV or less, though it tends to move a layered host's further. Searching 61 defects again, with three times the random moves, found a lower state in HSE06 for 5 of them, by 0.2 to 0.5 eV, and at 7 of 183 stable charges.", "definitions": "The two parts are nearest neighbours of their kinds of site, and an interstitial lies beside its partner or on an atom beside it. A binding energy is the separate parts' energy less the pair's, so it's positive where they attract. At a fixed charge the parts share it in the cheapest way that their counted states allow, which may leave a hole (h⁺) or an electron (e⁻) to the crystal. At a given Fermi level each has its own stable charge, and electrons come and go at that level. A neutral defect is the lowest of its neutral state and its charged ones with their carriers given to the crystal, at the band's edge or self-trapped. Each charge has the lowest sites, shape and spin that were found for it, so a level may join states on unlike sites. Levels are thermodynamic. Stable charges, structures and unlabelled values are HSE06's. A level at or just beyond an edge is of a localised state, and may lie inside the real gap, above all where HSE06's is too narrow. Another functional's values are for the same charges, from its own valence band, and may lie outside its own gap. They're left out where no such state was obtained in it, or its lowest isn't counted. A state isn't counted if a carrier has over 30% of its weight spread on the far half of the atoms, so shallow, hydrogen-like levels are missing, and such a donor or acceptor shows as charged across the gap. Nor is one in which the host breaks down at an extreme charge, by joining its anions with more holes than the parts bring or by further atoms leaving their sites, though most that have a milder charge's shape do count, as do most pairs with v_O at +2. Such states weren't searched in full. A state's energy is its cell's less the perfect cell's, with its electrons exchanged at the valence band's top and no reservoir for its atoms. Its nearest atoms are in Å from its middle. An atom's moment is the spin in its share of the cell, which can be a neighbour's dangling bond's. A small v is a vacancy.", "notes_with_values_in_HSE06_unless_they_name_another_method": ["Some of these results are doubtful; see the notes after them."], "band_gap_eV": {"HSE06": 4.18, "PBE0": 4.9, "r2SCAN": 3.03}, "binding_energies": {"at_fixed_charge": [{"reaction": "In_Ga(0) + Li_Ga(+1) + h⁺ → In_Ga–Li_Ga(+2)", "doubt": "Undecided, since in HSE06 it would move by -0.4 eV with the rearranged states that aren't counted.", "binding_eV": {"HSE06": 0.31}}, {"reaction": "In_Ga(0) + Li_Ga(+1) → In_Ga–Li_Ga(+1)", "binding_eV": {"HSE06": -0.05, "PBE0": -0.06, "r2SCAN": -0.04, "r2SCAN_in_the_large_cell": -0.03}}, {"reaction": "In_Ga(0) + Li_Ga(0) → In_Ga–Li_Ga(0)", "binding_eV": {"HSE06": 0.1, "PBE0": 0.09, "r2SCAN": 0.0, "r2SCAN_in_the_large_cell": -0.01}}, {"reaction": "In_Ga(0) + Li_Ga(-1) → In_Ga–Li_Ga(-1)", "binding_eV": {"HSE06": 0.07, "PBE0": 0.07, "r2SCAN": 0.08, "r2SCAN_in_the_large_cell": 0.07}}, {"reaction": "In_Ga(0) + Li_Ga(-2) → In_Ga–Li_Ga(-2)", "binding_eV": {"HSE06": 0.0, "PBE0": 0.0, "r2SCAN": 0.0, "r2SCAN_in_the_large_cell": -0.01}}], "by_fermi_level_in_HSE06": [{"fermi_level": "the host's own trapped hole's", "reaction": "In_Ga(0) + Li_Ga(+1) → In_Ga–Li_Ga(+2) + e⁻", "doubt": "Undecided, since in HSE06 it would move by -0.4 eV with the rearranged states that aren't counted.", "binding_eV": {"HSE06": 0.31}}, {"fermi_level": "mid-gap", "reaction": "In_Ga(0) + Li_Ga(-2) → In_Ga–Li_Ga(-2)", "binding_eV": {"HSE06": 0.0}}, {"fermi_level": "the conduction band's bottom", "reaction": "In_Ga(0) + Li_Ga(-2) → In_Ga–Li_Ga(-2)", "binding_eV": {"HSE06": 0.0}}], "between_neutral_defects_in_HSE06": {"binding_eV": {"HSE06": 0.1}, "with_their_carriers_in_the_crystal": []}}, "stable_charges_in_HSE06": [2, 1, 0, -1, -2], "charge_transition_levels": [{"transition": "(+2/+1)", "above_valence_band_eV": {"HSE06": 0.6, "PBE0": 1.0, "r2SCAN": -0.52, "r2SCAN_in_the_large_cell": -0.5}, "below_conduction_band_in_HSE06_eV": 3.58}, {"transition": "(+1/0)", "above_valence_band_eV": {"HSE06": 0.9, "PBE0": 1.29, "r2SCAN": 0.2, "r2SCAN_in_the_large_cell": 0.24}, "below_conduction_band_in_HSE06_eV": 3.28}, {"transition": "(0/-1)", "above_valence_band_eV": {"HSE06": 1.37, "PBE0": 1.75, "r2SCAN": 0.52, "r2SCAN_in_the_large_cell": 0.54}, "below_conduction_band_in_HSE06_eV": 2.81}, {"transition": "(-1/-2)", "above_valence_band_eV": {"HSE06": 1.68, "PBE0": 2.06, "r2SCAN": 0.92, "r2SCAN_in_the_large_cell": 0.92}, "below_conduction_band_in_HSE06_eV": 2.51}], "parts_alone": {"In_Ga": {"stable_charges_in_HSE06": [0], "charge_transition_levels": []}, "Li_Ga": {"stable_charges_in_HSE06": [1, 0, -1, -2], "charge_transition_levels": [{"transition": "(+1/0)", "above_valence_band_eV": {"HSE06": 1.05, "PBE0": 1.44, "r2SCAN": 0.24, "r2SCAN_in_the_large_cell": 0.26}, "below_conduction_band_in_HSE06_eV": 3.13}, {"transition": "(0/-1)", "above_valence_band_eV": {"HSE06": 1.34, "PBE0": 1.73, "r2SCAN": 0.61, "r2SCAN_in_the_large_cell": 0.62}, "below_conduction_band_in_HSE06_eV": 2.84}, {"transition": "(-1/-2)", "above_valence_band_eV": {"HSE06": 1.61, "PBE0": 2.0, "r2SCAN": 0.84, "r2SCAN_in_the_large_cell": 0.84}, "below_conduction_band_in_HSE06_eV": 2.57}]}}, "states": [{"method": "HSE06", "charge": 2, "stable_for_fermi_levels_eV": [0.0, 0.6], "net_spin_μB": 2, "structure": "One In lies on a 6-fold site of Ga, with 6 O at 2.05 to 2.23 Å. One Li lies on a 4-fold site of Ga, with 4 O at 1.80 to 2.03 Å. Those two atoms are 3.52 Å apart. Of the host's other atoms, these have drawn together: O–O from 2.81 to 1.46 Å. Its largest moments, in μB, are 0.93 on O and 0.83 on O.", "energy_eV": {"HSE06": 1764.585}, "of_which_Kumagai_Oba_correction_eV": 0.511, "nearest_atoms": ["In 1.58 0.76 0.19", "Li -1.58 -0.76 -0.19", "O -2.90 -0.71 1.03", "O -0.42 -2.29 0.01", "O -1.75 -0.76 -2.12", "O -0.61 0.83 0.62", "O 1.79 2.41 -1.00", "O 1.80 -0.91 -0.99", "O 3.54 0.76 0.97", "O 1.42 -0.85 1.65", "O 1.40 2.39 1.66", "O -0.83 0.82 2.07"], "next_state_found": {"method": "HSE06", "higher_by_eV": {"HSE06": 0.06}, "net_spin_μB": 2, "structure": "One In lies on a 6-fold site of Ga, with 6 O at 2.06 to 2.32 Å. One Li lies on a 4-fold site of Ga, with 4 O at 1.80 to 2.04 Å. Those two atoms are 3.32 Å apart. Of the host's other atoms, these have drawn together: O–O from 2.81 to 1.46 Å. Its largest moments, in μB, are 0.92 on O and 0.81 on O."}}, {"method": "HSE06", "charge": 1, "stable_for_fermi_levels_eV": [0.6, 0.9], "net_spin_μB": 1, "structure": "One In lies on a 6-fold site of Ga, with 6 O at 2.04 to 2.53 Å. One Li lies 0.41 Å from a 4-fold site of Ga, with 4 O at 1.75 to 1.86 Å. Those two atoms are 3.45 Å apart. Of the host's other atoms, these have drawn together: O–O from 2.95 to 1.48 Å. Of the host's other atoms, these have drawn apart: Ga–O from 1.94 to 2.70 Å. Its largest moments, in μB, are 0.79 on O.", "energy_eV": {"HSE06": 1765.184}, "of_which_Kumagai_Oba_correction_eV": 0.101, "nearest_atoms": ["In -0.07 0.65 1.60", "Li 0.07 -0.65 -1.60", "O 1.35 -0.84 -2.77", "O -0.72 -2.11 -0.95", "O 0.03 -1.40 0.11", "O -1.15 0.76 -1.74", "O -2.05 0.65 1.11", "O 0.33 2.28 0.38", "O 1.92 0.60 2.28", "O -0.19 -0.96 3.01", "O -0.17 2.26 3.07"], "next_state_found": {"method": "HSE06", "higher_by_eV": {"HSE06": 0.02}, "net_spin_μB": 3, "structure": "One In lies on a 6-fold site of Ga, with 6 O at 2.07 to 2.19 Å. One Li lies on a 4-fold site of Ga, with 4 O at 1.80 to 1.92 Å. Those two atoms are 3.53 Å apart. Its largest moments, in μB, are 0.93 on O, 0.81 on O and 0.81 on O."}}, {"method": "HSE06", "charge": 0, "stable_for_fermi_levels_eV": [0.9, 1.37], "net_spin_μB": 0, "structure": "One In lies on a 6-fold site of Ga, with 6 O at 2.04 to 2.46 Å. One Li lies 0.44 Å from a 4-fold site of Ga, with 4 O at 1.78 to 1.96 Å. Those two atoms are 3.40 Å apart. Of the host's other atoms, these have drawn together: O–O from 2.95 to 1.48 Å. Of the host's other atoms, these have drawn apart: Ga–O from 1.94 to 2.73 Å.", "energy_eV": {"HSE06": 1766.089}, "of_which_Kumagai_Oba_correction_eV": 0, "nearest_atoms": ["In -0.01 0.62 1.58", "Li 0.01 -0.62 -1.58", "O 1.39 -0.85 -2.68", "O -1.13 0.74 -1.48", "O -0.63 -2.11 -0.85", "O 0.13 -1.42 0.20", "O -2.04 0.64 1.32", "O 0.43 2.30 0.45", "O 1.97 0.58 2.35", "O -0.12 -0.96 3.08", "O -0.11 2.23 3.13"], "next_state_found": {"method": "HSE06", "higher_by_eV": {"HSE06": 0.06}, "net_spin_μB": 2, "structure": "One In lies on a 6-fold site of Ga, with 6 O at 2.06 to 2.21 Å. One Li lies on a 4-fold site of Ga, with 4 O at 1.82 to 1.95 Å. Those two atoms are 3.46 Å apart. Its largest moments, in μB, are 0.92 on O and 0.82 on O."}}, {"method": "HSE06", "charge": -1, "stable_for_fermi_levels_eV": [1.37, 1.68], "net_spin_μB": 1, "structure": "One In lies on a 6-fold site of Ga, with 6 O at 2.06 to 2.21 Å. One Li lies on a 4-fold site of Ga, with 4 O at 1.83 to 2.01 Å. Those two atoms are 3.50 Å apart. Its largest moments, in μB, are 0.90 on O.", "energy_eV": {"HSE06": 1767.462}, "of_which_Kumagai_Oba_correction_eV": 0.176, "nearest_atoms": ["In 0.06 0.76 1.57", "Li -0.06 -0.76 -1.57", "O -1.07 -2.29 -1.59", "O -1.06 0.78 -1.53", "O 1.40 -0.76 -2.71", "O 0.42 -1.00 0.36", "O -1.97 0.75 1.26", "O 0.49 2.42 0.39", "O 2.07 0.72 2.33", "O -0.05 2.36 3.08", "O -0.06 -0.86 3.07"], "next_state_found": {"method": "HSE06", "higher_by_eV": {"HSE06": 0.06}, "net_spin_μB": 1, "structure": "One In lies on a 6-fold site of Ga, with 6 O at 2.08 to 2.22 Å. One Li lies on a 4-fold site of Ga, with 4 O at 1.81 to 2.08 Å. Those two atoms are 3.27 Å apart. Its largest moments, in μB, are 0.91 on O."}}, {"method": "HSE06", "charge": -2, "stable_for_fermi_levels_eV": [1.68, 4.18], "net_spin_μB": 0, "structure": "One In lies on a 6-fold site of Ga, with 6 O at 2.09 to 2.22 Å. One Li lies on a 6-fold site of Ga, with 6 O at 1.97 to 2.33 Å. Those two atoms are 3.14 Å apart.", "energy_eV": {"HSE06": 1769.138}, "of_which_Kumagai_Oba_correction_eV": 0.676, "nearest_atoms": ["In -0.84 -0.75 -1.10", "Li 0.84 0.75 1.10", "O 2.79 0.74 1.34", "O 0.40 2.37 2.19", "O 0.37 -0.89 2.19", "O 1.13 -0.96 -0.43", "O -2.90 -0.79 -1.50", "O -0.45 0.89 -2.37", "O -1.10 0.87 0.24", "O -0.51 -2.44 -2.34", "O -1.04 -2.44 0.32", "O 1.00 2.44 -0.50"], "next_state_found": {"method": "HSE06", "higher_by_eV": {"HSE06": 0.12}, "net_spin_μB": 0, "structure": "One In lies on a 6-fold site of Ga, with 6 O at 2.08 to 2.24 Å. One Li lies on a 4-fold site of Ga, with 4 O at 1.85 to 1.97 Å. Those two atoms are 3.25 Å apart."}}], "search": {"charges_tried": [-4, -3, -2, -1, 0, 1, 2], "r2SCAN_relaxations_in_the_small_cell": 453, "r2SCAN_relaxations_in_the_main_cell": 36, "HSE06_relaxations": 33}, "host_crystal": {"lattice": "relaxed in r²SCAN", "primitive_cell_Å": ["0.0000 3.0389 0.0000", "-1.3883 0.0000 5.6397", "6.1273 -1.5195 0.0024"], "atoms_Å": ["Ga 0.7000 0.0000 1.6630", "Ga 4.0390 1.5195 3.9792", "Ga 3.9246 0.0000 1.0480", "Ga 0.8144 1.5195 4.5941", "O 1.1667 0.0000 3.4363", "O 3.5723 1.5195 2.2059", "O 2.0360 0.0000 0.3591", "O 2.7030 1.5195 5.2830", "O 5.0319 0.0000 4.2674", "O -0.2929 1.5195 1.3748"], "static_permittivity_in_r2SCAN_xx_yy_zz": [10.2, 10.4, 12.2], "supercells": {"small": {"atoms": 80, "nearest_image_Å": 9.5}, "main": {"atoms": 170, "nearest_image_Å": 12.6, "matrix": [[-2, -2, -1], [-4, 1, 0], [1, -1, -2]], "k_point": [0.23, -0.188, -0.083]}, "large": {"atoms": 340, "nearest_image_Å": 16.3}}}, "notes_on_the_results": {"notes_with_values_in_HSE06_unless_they_name_another_method": ["In_Ga–Li_Ga(+2) has more bonds between the host's anions than at -2, so its further holes may be held by the rearranged host as much as by the defect.", "In_Ga–Li_Ga(+1) has another spin within 0.1 eV, so its spin is undecided.", "In_Ga–Li_Ga(+1) has more bonds between the host's anions than at -2, so its further holes may be held by the rearranged host as much as by the defect.", "In_Ga–Li_Ga(0) has another spin within 0.1 eV, so its spin is undecided.", "In_Ga–Li_Ga(+2) has a state in which atoms of the host have joined or left their sites to take the further holes, which isn't counted. It would lie under the less positive charges for a Fermi level below 0.97 eV. The state that is given lies 0.44 eV above it.", "Li_Ga(+1) has another spin within 0.1 eV, so its spin is undecided.", "Li_Ga(+2) has a state in which atoms of the host have joined or left their sites to take the further holes, which isn't counted. It would lie under the less positive charges for a Fermi level below 1.05 eV.", "In HSE06 the host traps a hole by itself, 0.24 eV from the band's edge, so a further one that a defect holds no more than 0.05 eV deeper isn't counted."]}, "run_times": ["search of many r²SCAN relaxations, four at a time, in the small cell, 10 runs (80 atoms): 586 to 2,309 s each on 16 vCPUs (AMD EPYC).", "r²SCAN relaxation, in the main cell, 37 runs: 52 to 401 s each on 8 vCPUs (AMD EPYC, Intel Xeon).", "HSE06 band edges, in the primitive cell (10 atoms): 16 s on 32 vCPUs (AMD EPYC).", "r²SCAN band edges, in the primitive cell, 2 runs (10 atoms): 4 to 44 s each on 32 vCPUs (AMD EPYC).", "HSE06 relaxation, in the main cell, 34 runs: 7 to 33 s each on one H100.", "r²SCAN relaxation, in the large cell: 58 s on 32 vCPUs (AMD EPYC).", "r²SCAN relaxation, in the large cell, 5 runs: 7 to 15 s each on one H100.", "PBE0 relaxation, in the main cell, 6 runs: 6 to 11 s each on one H100.", "PBE0 band edges, in the primitive cell (10 atoms): 13 s on 32 vCPUs (AMD EPYC)."]}